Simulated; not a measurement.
{"formula": "TiV2Mo6", "space_group": "C2/m", "property": "Bader charges", "method": {"name": "r²SCAN, with Bader's analysis of the density", "program": "our DFT code", "known_error": "In our tests on over 100 crystals, our DFT code's and VASP's mean charges of an element differed by 0.01 e in the median, and by about 0.3 e at most, in perchlorates, where our DFT code's match a calculation with all the electrons."}, "notes": ["Sites are numbered by element in the order of the structure's list, and are given only where an element's atoms differ by 0.05 e or more.", "A Bader charge is not an oxidation state: in a salt it's usually smaller, and in an alloy it also counts how the atoms share the space.", "Our own script averages the atoms' charges, and gives any maximum of the density on a bond between two like atoms of a non-metal or metalloid to those atoms.", "Electrons between the atoms, as in an electride, count as an atom's unless the density has a maximum there."], "values": {"mean_charges_e": {"Ti": 1.14, "V": 0.59, "Mo": -0.39}, "charges_of_unlike_sites_e": {"Mo1": -0.3, "Mo2": -0.35, "Mo3": -0.51}, "mean_basin_volumes_Å3": {"Ti": 10.1, "V": 11.6, "Mo": 17.1}}, "structure": {"cell": {"a": 12.826, "b": 4.361, "c": 5.191, "beta": 110.81}, "sites": [["Ti", "2a", 0, 0, 0], ["V", "4i", 0.1108, 0, 0.5656], ["Mo", "4i", 0.2235, 0, 0.1172], ["Mo", "4i", 0.3337, 0, 0.6691], ["Mo", "4i", 0.4442, 0, 0.2281]], "relaxed_in": "r²SCAN", "starting_structure": "a calculated one from the Alexandria database"}, "ground_state": {"method": "r²SCAN", "program": "our DFT code", "energy_above_hull_meV_per_atom": 26, "magnetic_order": "none"}, "run_times": {"this_property": ["Our DFT code, r²SCAN single point with Bader charges (9 atoms, 768 k-points): 21 s on 16 vCPUs (AMD EPYC)."]}}